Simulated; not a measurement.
{"material": "amorphous SiO₂/largely crystalline HfO₂ with an oxide layer of 75% Ca and 25% V", "family": "dipole layers between amorphous silica and largely crystalline hafnia", "design": {"dopant": "Ca", "codopant": "V", "share": 25}, "added_cations_1e14_per_cm2": {"Ca": 5.44, "V": 1.81}, "method": "Learned potentials made this structure. NEP89 quenched the two films, and PET-MAD relaxed them, and then, with every mass set to 25 u, melted the middle of the stack at 5000 K, held it at 3200 K for 4.5 ps, cooled it to 1400 K in 9 ps and then to 100 K, and relaxed it. r²SCAN at 500 eV (PAW, Γ point, dipole correction) then relaxed it for up to 12 steps, towards 0.12 eV/Å. Atoms tagged 0 stayed where the potentials put them, and those tagged 2 moved as one body. The undoped stacks' and crystalline oxides' values were calculated beforehand in the DFT code, with the same PAW files. A threshold shift is the vacuum step of a blank, which is the same stack with a layer of HfO₂, less this stack's.", "check_against_measurements": "This method missed its check: for six elements, differences between mean shifts were 0.32 V off, where 0.25 was allowed and predicting no change gives 0.44. That supports a large change's direction, and not its size. The other quantities are unchecked. No measured shift was compared for Ca. No measured shift was compared for V.", "limits": "There is no silicon channel, gate metal or fixed charge, and the layer was put at the interface by hand. The potentials have no explicit long-range electrostatics. PET-MAD's energies favour large dipoles more than r²SCAN's do, so it probably exaggerates differences between layers. The slab's free faces can set its gap. The melt's height is fixed by an assumed volume for each oxide, which the added thickness mostly repeats.", "note": "This is one small glass. Its step scatters from glass to glass by 0.6 to 1.2 V, depending on the layer, so only the mean of many is a prediction. A state's shares are as the DFT code divides it among the atoms, and another division would give other shares.", "zero_of_the_shifts": "The blank only adds HfO₂ to HfO₂, which should shift nothing, yet its vacuum step lies 0.26 ± 0.05 V from that of the stack with no layer, for an unknown cause. So the zero of these shifts is unsure by about that much, and those from the blank were mostly more negative than the measured ones.", "threshold_shift_of_all_cells_V": {"mean": -0.585, "standard_error": 0.078, "cells": 127, "mean_from_the_stack_with_no_layer": -0.326}, "r2SCAN": {"vacuum_step_hafnia_less_silica_eV": -0.774, "slab_gap_eV": 2.59, "highest_filled_state_shares": {"Si": 0.0, "O": 0.95, "Hf": 0.05, "Ca": 0.0, "V": 0.0}, "lowest_empty_state_shares": {"Si": 0.01, "O": 0.29, "Hf": 0.03, "Ca": 0.0, "V": 0.67}, "threshold_shift_V": -1.01, "largest_force_left_eV_per_angstrom": 0.113, "dopants": {"Ca": {"effective_coordination_number": 4.85, "oxygen_bond_angstrom": 2.372, "share_of_its_oxygens_on_Si": 0.8, "share_of_its_oxygens_on_Hf": 0.28}, "V": {"effective_coordination_number": 3.85, "oxygen_bond_angstrom": 1.699, "share_of_its_oxygens_on_Si": 0.12, "share_of_its_oxygens_on_Hf": 0.62}}, "Si_O_Si_bridges": 39, "oxygens_on_one_Si": 18, "O_O_bonds": 0}, "structure_from_the_learned_potentials": {"cell_angstrom": [10.5, 10.5, 29.0], "elements": "Si Si Si O O Si O Si O O O O O Si O Si O Si O O O Si O O Si O O O O O Si Si Si O Si Si O Si O O O O Si O Si O O O O O Si Si O O O Si Si O O O Si O O Si O O O O O O O O O O Hf O Hf Hf Hf O O Hf O O O O O O Hf Hf O Hf Hf O O Hf Hf O O Hf Hf Hf O O O Hf O Hf O Hf Hf O O O O O Hf O O Hf O O O O O O O O O O Hf O O O O O Hf O O Hf O O O Hf O O Ca O O O V O O O O V Ca O Ca Ca O Ca Ca", "tags": "0111111110000101010111011111001000110011111001111100000000010000100101112111222211211221122121221212212121112212111211221111212112112221212222211111111111111111111", "positions_angstrom": [[6.223, 4.49, 6.569], [5.462, 4.51, 9.461], [5.895, 6.537, 14.478], [3.059, 1.286, 14.584], [9.052, 8.293, 12.639], [2.496, 5.397, 10.011], [1.111, 4.654, 9.524], [9.437, 7.098, 11.591], [8.19, 7.039, 10.516], [4.187, 0.811, 5.919], [7.568, 8.087, 6.021], [6.368, 3.982, 8.097], [7.666, 4.291, 5.822], [3.879, 10.326, 14.659], [9.73, 7.758, 7.502], [5.096, 2.121, 11.562], [4.166, 2.169, 8.113], [8.945, 1.792, 13.746], [9.373, 4.705, 7.756], [8.763, 0.153, 13.603], [8.495, 4.469, 16.275], [3.622, 2.795, 14.198], [4.89, 8.663, 6.374], [3.915, 2.735, 12.581], [9.741, 9.279, 13.801], [3.852, 4.691, 9.334], [6.582, 9.093, 10.525], [7.954, 1.039, 10.272], [3.679, 10.112, 8.212], [10.27, 10.38, 7.229], [7.285, 10.293, 9.493], [9.988, 9.17, 8.243], [6.169, 7.696, 6.83], [6.127, 0.39, 8.394], [6.766, 7.466, 9.954], [9.264, 1.904, 10.82], [9.416, 6.224, 5.472], [9.2, 7.764, 5.967], [9.396, 3.258, 9.887], [2.503, 5.478, 11.621], [4.806, 3.174, 15.252], [0.244, 7.459, 10.744], [1.572, 8.08, 10.02], [8.571, 9.499, 8.92], [10.389, 3.931, 8.768], [9.328, 8.629, 15.221], [6.007, 5.967, 10.116], [0.764, 9.6, 13.584], [2.414, 6.87, 9.318], [3.998, 9.676, 13.221], [9.216, 4.729, 6.126], [3.746, 9.859, 6.592], [6.428, 7.874, 8.453], [5.076, 3.48, 5.964], [2.205, 9.547, 6.052], [0.645, 10.102, 5.896], [0.906, 2.618, 6.227], [0.977, 9.071, 8.863], [0.717, 1.18, 5.424], [5.755, 3.442, 10.714], [3.995, 2.358, 6.493], [5.842, 6.102, 6.531], [2.51, 2.918, 6.101], [4.596, 0.791, 8.875], [4.346, 1.132, 10.445], [0.59, 2.769, 7.847], [10.373, 3.712, 5.55], [2.493, 8.777, 11.105], [10.183, 8.895, 5.201], [6.621, 5.039, 14.296], [6.126, 1.307, 12.396], [0.127, 1.166, 11.07], [9.794, 4.702, 21.977], [2.57, 3.931, 14.663], [8.241, 7.978, 16.732], [2.755, 6.192, 17.769], [1.045, 0.567, 22.27], [6.294, 8.476, 23.367], [2.79, 3.229, 23.369], [6.294, 9.949, 21.978], [4.995, 3.369, 19.605], [9.342, 6.657, 19.327], [6.293, 1.977, 21.784], [0.768, 4.159, 16.652], [4.558, 0.889, 20.13], [4.542, 1.932, 23.742], [1.043, 1.937, 23.742], [7.592, 9.9, 17.021], [1.333, 4.722, 18.517], [9.793, 3.231, 23.369], [2.795, 9.952, 21.983], [9.968, 10.446, 18.908], [6.29, 3.228, 23.369], [0.695, 10.11, 17.353], [1.044, 7.185, 23.743], [9.796, 8.48, 23.371], [6.323, 5.114, 19.147], [2.794, 1.98, 21.784], [10.011, 6.661, 17.197], [4.543, 0.565, 22.269], [4.541, 5.814, 22.262], [6.766, 3.594, 15.778], [6.296, 7.226, 21.78], [2.765, 1.288, 17.933], [8.039, 1.933, 23.74], [6.316, 1.822, 19.647], [7.87, 5.861, 20.3], [9.556, 2.844, 19.792], [8.044, 7.182, 23.736], [1.043, 5.819, 22.266], [3.732, 4.848, 16.385], [1.039, 4.379, 23.796], [2.965, 8.852, 19.218], [9.818, 4.662, 18.919], [5.61, 4.758, 17.2], [4.542, 4.374, 23.79], [2.647, 9.902, 17.622], [1.102, 6.256, 19.95], [9.799, 1.982, 21.785], [2.794, 8.478, 23.369], [3.019, 3.721, 17.966], [6.395, 1.871, 17.422], [6.766, 7.436, 15.516], [8.198, 0.891, 20.037], [8.042, 4.375, 23.791], [7.555, 6.542, 18.085], [9.796, 9.952, 21.982], [5.015, 10.041, 17.726], [7.568, 3.447, 19.515], [6.292, 4.699, 21.977], [3.163, 2.339, 19.575], [9.186, 8.575, 18.775], [4.545, 7.18, 23.736], [2.792, 7.229, 21.782], [9.804, 7.231, 21.783], [4.693, 6.04, 20.028], [8.042, 5.814, 22.265], [10.412, 5.701, 14.644], [2.79, 4.702, 21.98], [8.043, 0.564, 22.269], [4.546, 9.622, 23.794], [8.042, 9.624, 23.795], [1.046, 9.628, 23.799], [3.0, 7.035, 19.65], [3.159, 9.434, 15.766], [4.368, 6.248, 15.054], [0.777, 4.384, 12.973], [8.706, 2.564, 12.269], [10.371, 2.305, 14.272], [5.457, 0.141, 15.142], [10.006, 5.245, 16.147], [1.254, 3.24, 19.848], [0.842, 0.477, 20.149], [9.482, 5.611, 12.179], [5.752, 7.27, 13.042], [6.135, 0.244, 16.789], [1.899, 0.19, 12.063], [7.72, 2.282, 14.696], [0.818, 1.813, 16.263], [6.458, 9.659, 12.944], [9.821, 1.841, 18.134], [3.402, 7.464, 12.756], [7.477, 4.638, 12.133]]}, "structure_after_r2SCAN": {"cell_angstrom": [10.5, 10.5, 29.0], "elements": "Si Si Si O O Si O Si O O O O O Si O Si O Si O O O Si O O Si O O O O O Si Si Si O Si Si O Si O O O O Si O Si O O O O O Si Si O O O Si Si O O O Si O O Si O O O O O O O O O O Hf O Hf Hf Hf O O Hf O O O O O O Hf Hf O Hf Hf O O Hf Hf O O Hf Hf Hf O O O Hf O Hf O Hf Hf O O O O O Hf O O Hf O O O O O O O O O O Hf O O O O O Hf O O Hf O O O Hf O O Ca O O O V O O O O V Ca O Ca Ca O Ca Ca", "tags": "0111111110000101010111011111001000110011111001111100000000010000100101112111222211211221122121221212212121112212111211221111212112112221212222211111111111111111111", "positions_angstrom": [[6.223, 4.49, 6.569], [5.467, 4.529, 9.417], [6.122, 6.664, 14.126], [3.222, 1.4, 14.454], [9.13, 8.317, 12.489], [2.525, 5.4, 9.914], [1.119, 4.601, 9.569], [9.492, 7.088, 11.478], [8.237, 7.043, 10.41], [4.187, 0.811, 5.919], [7.568, 8.087, 6.021], [6.368, 3.982, 8.097], [7.666, 4.291, 5.822], [4.032, 10.435, 14.411], [9.73, 7.758, 7.502], [5.139, 2.156, 11.489], [4.166, 2.169, 8.113], [9.151, 1.82, 13.624], [9.373, 4.705, 7.756], [8.978, 0.192, 13.438], [8.668, 4.69, 15.953], [3.761, 2.905, 14.035], [4.89, 8.663, 6.374], [3.936, 2.823, 12.411], [9.948, 9.308, 13.558], [3.866, 4.688, 9.243], [6.601, 9.112, 10.498], [7.95, 1.043, 10.234], [3.679, 10.112, 8.212], [10.27, 10.38, 7.229], [7.285, 10.291, 9.466], [9.988, 9.17, 8.243], [6.169, 7.696, 6.83], [6.127, 0.39, 8.394], [6.767, 7.473, 9.966], [9.3, 1.869, 10.713], [9.416, 6.224, 5.472], [9.2, 7.764, 5.967], [9.356, 3.266, 9.837], [2.607, 5.567, 11.509], [5.013, 3.32, 14.976], [0.337, 7.42, 10.684], [1.636, 8.028, 9.915], [8.571, 9.499, 8.92], [10.389, 3.931, 8.768], [9.648, 8.702, 15.015], [6.026, 5.958, 10.085], [0.958, 9.568, 13.21], [2.378, 6.813, 9.12], [4.118, 9.81, 12.963], [9.216, 4.729, 6.126], [3.746, 9.859, 6.592], [6.428, 7.874, 8.453], [5.076, 3.48, 5.964], [2.205, 9.547, 6.052], [0.645, 10.102, 5.896], [0.906, 2.618, 6.227], [0.977, 9.071, 8.863], [0.717, 1.18, 5.424], [5.786, 3.433, 10.613], [3.995, 2.358, 6.493], [5.842, 6.102, 6.531], [2.51, 2.918, 6.101], [4.596, 0.791, 8.875], [4.354, 1.122, 10.438], [0.59, 2.769, 7.847], [10.373, 3.712, 5.55], [2.659, 8.721, 10.899], [10.183, 8.895, 5.201], [6.805, 5.148, 13.984], [6.19, 1.408, 12.348], [0.17, 1.119, 10.84], [10.042, 4.933, 21.624], [2.729, 4.053, 14.501], [8.416, 8.161, 16.437], [2.977, 6.393, 17.439], [1.293, 0.798, 21.917], [6.542, 8.706, 23.014], [3.038, 3.46, 23.017], [6.542, 10.18, 21.625], [5.224, 3.581, 19.283], [9.607, 6.884, 19.02], [6.541, 2.208, 21.432], [0.942, 4.333, 16.377], [4.798, 1.101, 19.78], [4.79, 2.163, 23.39], [1.292, 2.168, 23.39], [7.813, 10.103, 16.635], [1.557, 4.934, 18.205], [10.041, 3.462, 23.017], [3.043, 10.183, 21.631], [10.196, 10.652, 18.597], [6.538, 3.458, 23.016], [0.936, 10.297, 17.064], [1.292, 7.416, 23.39], [10.045, 8.711, 23.018], [6.569, 5.334, 18.837], [3.042, 2.21, 21.431], [10.228, 6.854, 16.909], [4.791, 0.796, 21.916], [4.789, 6.044, 21.91], [6.966, 3.734, 15.524], [6.545, 7.456, 21.428], [3.017, 1.476, 17.598], [8.287, 2.163, 23.388], [6.546, 2.043, 19.312], [8.126, 6.082, 19.952], [9.781, 3.066, 19.45], [8.292, 7.413, 23.383], [1.291, 6.049, 21.914], [3.965, 5.049, 16.102], [1.288, 4.61, 23.443], [3.233, 9.062, 18.941], [10.044, 4.883, 18.585], [5.839, 4.942, 16.889], [4.79, 4.604, 23.438], [2.881, 10.084, 17.34], [1.329, 6.487, 19.618], [10.048, 2.212, 21.433], [3.042, 8.708, 23.016], [3.245, 3.929, 17.658], [6.578, 2.068, 17.113], [7.004, 7.629, 15.1], [8.442, 1.117, 19.698], [8.29, 4.606, 23.439], [7.75, 6.735, 17.746], [10.044, 10.183, 21.63], [5.255, 10.22, 17.423], [7.8, 3.664, 19.149], [6.541, 4.93, 21.624], [3.396, 2.547, 19.241], [9.379, 8.788, 18.442], [4.793, 7.411, 23.383], [3.04, 7.46, 21.43], [10.052, 7.462, 21.431], [4.931, 6.264, 19.686], [8.29, 6.045, 21.912], [10.656, 5.881, 14.38], [3.038, 4.932, 21.628], [8.291, 0.794, 21.917], [4.794, 9.853, 23.441], [8.29, 9.855, 23.442], [1.294, 9.858, 23.447], [3.243, 7.243, 19.318], [3.367, 9.496, 15.516], [4.59, 6.424, 14.719], [0.921, 4.441, 12.788], [8.826, 2.545, 12.162], [10.601, 2.36, 14.047], [5.617, 0.256, 14.858], [10.199, 5.438, 15.873], [1.477, 3.448, 19.521], [1.106, 0.678, 19.796], [9.553, 5.593, 12.036], [5.928, 7.375, 12.68], [6.346, 0.44, 16.464], [2.052, 0.197, 11.714], [7.958, 2.31, 14.608], [1.12, 2.02, 16.033], [6.627, 9.728, 12.829], [10.065, 2.041, 17.813], [3.544, 7.558, 12.622], [7.625, 4.565, 11.869]]}, "run_times": ["melt and quench of 2 cells with the learned potential PET-MAD, 64 runs (163 atoms): 2,409 to 5,309 s each on 4 vCPUs (AMD EPYC, Intel Xeon).", "r²SCAN relaxation, 127 runs (163 atoms): 123 to 1,104 s each on 16 vCPUs (AMD EPYC, Intel Xeon).", "HSE06 single point, 4 runs (163 atoms): 705 to 958 s each on 16 vCPUs (AMD EPYC, Intel Xeon)."]}